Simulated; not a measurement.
{"formula": "C11H17FN8O3", "space_group": "P-1", "property": "electric field gradients and quadrupole couplings", "method": {"name": "r²SCAN+rVV10", "program": "dft", "known_error": "In our tests on 74 crystals, 83 quadrupole couplings of various elements lay typically 10% from the measured ones, and within 25% four times in five, though small ones can be far off."}, "notes": ["The gradients are for atoms at rest. Vzz is the tensor's principal value of largest size. A coupling is the size of eQVzz/h, for the isotope's tabulated quadrupole moment Q (Stone, IAEA, INDC(NDS)-0833, 2021). A site's number counts its element's sites in the structure's order.", "Our tests had no ²H, and no ¹⁴N in a molecule. Where water or a CH₃, NH₃ or NH₄ group turns, a measured coupling is an average, and can be far smaller.", "The remaining notes are on the crystal's structure and ground state.", "In a crystal of molecules, the gap in r²SCAN+rVV10 was typically 35 to 45% narrower than by G₀W₀ in our tests."], "caution": "Some of these results are doubtful; see the notes after them.", "values": {"sites": {"C1": {"Vzz_1e21_V_per_m2": -2.61, "asymmetry": 0.73}, "C2": {"Vzz_1e21_V_per_m2": 4.85, "asymmetry": 0.21}, "C3": {"Vzz_1e21_V_per_m2": 3.28, "asymmetry": 0.53}, "C4": {"Vzz_1e21_V_per_m2": 2.25, "asymmetry": 0.74}, "C5": {"Vzz_1e21_V_per_m2": 2.88, "asymmetry": 0.27}, "C6": {"Vzz_1e21_V_per_m2": 3.19, "asymmetry": 0.6}, "C7": {"Vzz_1e21_V_per_m2": -0.7, "asymmetry": 0.33}, "C8": {"Vzz_1e21_V_per_m2": 3.22, "asymmetry": 0.02}, "C9": {"Vzz_1e21_V_per_m2": 3.36, "asymmetry": 0.19}, "C10": {"Vzz_1e21_V_per_m2": -3.04, "asymmetry": 0.81}, "C11": {"Vzz_1e21_V_per_m2": 2.43, "asymmetry": 0.78}, "H1": {"Vzz_1e21_V_per_m2": 2.27, "asymmetry": 0.26, "isotope": "2H", "quadrupole_coupling_size_MHz": 0.157, "highest_NQR_line_MHz": 0.128}, "H2": {"Vzz_1e21_V_per_m2": 2.55, "asymmetry": 0.09, "isotope": "2H", "quadrupole_coupling_size_MHz": 0.176, "highest_NQR_line_MHz": 0.136}, "H3": {"Vzz_1e21_V_per_m2": 2.85, "asymmetry": 0.09, "isotope": "2H", "quadrupole_coupling_size_MHz": 0.197, "highest_NQR_line_MHz": 0.152}, "H4": {"Vzz_1e21_V_per_m2": 3.17, "asymmetry": 0.21, "isotope": "2H", "quadrupole_coupling_size_MHz": 0.219, "highest_NQR_line_MHz": 0.176}, "H5": {"Vzz_1e21_V_per_m2": 3.37, "asymmetry": 0.18, "isotope": "2H", "quadrupole_coupling_size_MHz": 0.233, "highest_NQR_line_MHz": 0.185}, "H6": {"Vzz_1e21_V_per_m2": 3.01, "asymmetry": 0.11, "isotope": "2H", "quadrupole_coupling_size_MHz": 0.208, "highest_NQR_line_MHz": 0.162}, "H7": {"Vzz_1e21_V_per_m2": 2.8, "asymmetry": 0.1, "isotope": "2H", "quadrupole_coupling_size_MHz": 0.193, "highest_NQR_line_MHz": 0.15}, "H8": {"Vzz_1e21_V_per_m2": 2.7, "asymmetry": 0.07, "isotope": "2H", "quadrupole_coupling_size_MHz": 0.187, "highest_NQR_line_MHz": 0.143}, "H9": {"Vzz_1e21_V_per_m2": 3.0, "asymmetry": 0.18, "isotope": "2H", "quadrupole_coupling_size_MHz": 0.207, "highest_NQR_line_MHz": 0.165}, "H10": {"Vzz_1e21_V_per_m2": 2.64, "asymmetry": 0.06, "isotope": "2H", "quadrupole_coupling_size_MHz": 0.183, "highest_NQR_line_MHz": 0.14}, "H11": {"Vzz_1e21_V_per_m2": 2.97, "asymmetry": 0.23, "isotope": "2H", "quadrupole_coupling_size_MHz": 0.205, "highest_NQR_line_MHz": 0.165}, "H12": {"Vzz_1e21_V_per_m2": 2.71, "asymmetry": 0.07, "isotope": "2H", "quadrupole_coupling_size_MHz": 0.187, "highest_NQR_line_MHz": 0.144}, "H13": {"Vzz_1e21_V_per_m2": 2.68, "asymmetry": 0.07, "isotope": "2H", "quadrupole_coupling_size_MHz": 0.185, "highest_NQR_line_MHz": 0.142}, "H14": {"Vzz_1e21_V_per_m2": 3.73, "asymmetry": 0.16, "isotope": "2H", "quadrupole_coupling_size_MHz": 0.258, "highest_NQR_line_MHz": 0.204}, "H15": {"Vzz_1e21_V_per_m2": 2.89, "asymmetry": 0.2, "isotope": "2H", "quadrupole_coupling_size_MHz": 0.2, "highest_NQR_line_MHz": 0.16}, "H16": {"Vzz_1e21_V_per_m2": 2.53, "asymmetry": 0.23, "isotope": "2H", "quadrupole_coupling_size_MHz": 0.175, "highest_NQR_line_MHz": 0.141}, "H17": {"Vzz_1e21_V_per_m2": 2.71, "asymmetry": 0.08, "isotope": "2H", "quadrupole_coupling_size_MHz": 0.187, "highest_NQR_line_MHz": 0.144}, "O1": {"Vzz_1e21_V_per_m2": -13.4, "asymmetry": 0.48, "isotope": "17O", "quadrupole_coupling_size_MHz": 8.32, "highest_NQR_line_MHz": 2.4}, "O2": {"Vzz_1e21_V_per_m2": 11.7, "asymmetry": 0.95, "isotope": "17O", "quadrupole_coupling_size_MHz": 7.27, "highest_NQR_line_MHz": 1.94}, "O3": {"Vzz_1e21_V_per_m2": -12.1, "asymmetry": 0.94, "isotope": "17O", "quadrupole_coupling_size_MHz": 7.49, "highest_NQR_line_MHz": 2.0}, "N1": {"Vzz_1e21_V_per_m2": -5.13, "asymmetry": 0.77, "Vzz_axis": "at 89° to the line to its nearest atom, an H", "isotope": "14N", "quadrupole_coupling_size_MHz": 2.54, "highest_NQR_line_MHz": 2.39}, "N2": {"Vzz_1e21_V_per_m2": -7.27, "asymmetry": 0.3, "Vzz_axis": "at 83° to the line to its nearest atom, an H", "isotope": "14N", "quadrupole_coupling_size_MHz": 3.59, "highest_NQR_line_MHz": 2.97}, "N3": {"Vzz_1e21_V_per_m2": -7.62, "asymmetry": 0.08, "Vzz_axis": "at 90° to its shortest bond (to C)", "isotope": "14N", "quadrupole_coupling_size_MHz": 3.77, "highest_NQR_line_MHz": 2.9}, "N4": {"Vzz_1e21_V_per_m2": -6.15, "asymmetry": 0.88, "Vzz_axis": "at 59° to its shortest bond (to C)", "isotope": "14N", "quadrupole_coupling_size_MHz": 3.04, "highest_NQR_line_MHz": 2.94}, "N5": {"Vzz_1e21_V_per_m2": -5.92, "asymmetry": 0.51, "Vzz_axis": "at 88° to the line to its nearest atom, an H", "isotope": "14N", "quadrupole_coupling_size_MHz": 2.93, "highest_NQR_line_MHz": 2.57}, "N6": {"Vzz_1e21_V_per_m2": -6.07, "asymmetry": 0.96, "Vzz_axis": "at 59° to its shortest bond (to C)", "isotope": "14N", "quadrupole_coupling_size_MHz": 3.0, "highest_NQR_line_MHz": 2.97}, "N7": {"Vzz_1e21_V_per_m2": -7.94, "asymmetry": 0.36, "Vzz_axis": "at 83° to the line to its nearest atom, an H", "isotope": "14N", "quadrupole_coupling_size_MHz": 3.92, "highest_NQR_line_MHz": 3.29}, "N8": {"Vzz_1e21_V_per_m2": -6.3, "asymmetry": 0.41, "Vzz_axis": "at 87° to the line to its nearest atom, an H", "isotope": "14N", "quadrupole_coupling_size_MHz": 3.11, "highest_NQR_line_MHz": 2.66}, "F": {"Vzz_1e21_V_per_m2": 28.6, "asymmetry": 0.05}}}, "structure": {"cell": {"a": 8.941, "b": 9.262, "c": 9.016, "alpha": 106.28, "beta": 95.2, "gamma": 102.24}, "sites": [["C", "2i", 0.0077, 0.2318, 0.1337], ["C", "2i", 0.1095, 0.1422, 0.1271], ["C", "2i", 0.1251, 0.1781, 0.5736], ["C", "2i", 0.1452, 0.3589, 0.9726], ["C", "2i", 0.2373, 0.1672, 0.0462], ["C", "2i", 0.2575, 0.595, 0.3476], ["C", "2i", 0.2542, 0.701, 0.264], ["C", "2i", 0.2657, 1.0002, 0.6355], ["C", "2i", 0.3567, 0.1466, 0.4564], ["C", "2i", 0.3693, 0.7252, 0.1721], ["C", "2i", 0.4758, 0.539, 0.2588], ["H", "2i", 0.0476, 0.5863, 0.9335], ["H", "2i", 0.0527, 0.1397, 0.6546], ["H", "2i", 0.0885, 0.7769, 0.8018], ["H", "2i", 0.0629, 0.6216, 0.4456], ["H", "2i", 0.1473, 0.4749, 0.4776], ["H", "2i", 0.1631, 0.7616, 0.2656], ["H", "2i", 0.1739, 0.9851, 0.7054], ["H", "2i", 0.2614, 0.8886, 0.5501], ["H", "2i", 0.3348, -0.005, 0.085], ["H", "2i", 0.3375, 0.2431, 0.4169], ["H", "2i", 0.318, 0.5071, 0.7986], ["H", "2i", 0.3466, 0.0441, 0.3562], ["H", "2i", 0.3778, 0.0412, 0.7123], ["H", "2i", 0.3998, 0.5853, 0.6599], ["H", "2i", 0.4394, 0.12, 0.9929], ["H", "2i", 0.4283, 0.3377, 0.8853], ["H", "2i", 0.4732, 0.1774, 0.5233], ["O", "2i", 0.0945, 0.2714, 0.5081], ["O", "2i", 0.1531, 0.4557, 0.8983], ["O", "2i", 0.3851, 0.8188, 0.0935], ["N", "2i", 0.0253, 0.3384, 0.0563], ["N", "2i", 0.1531, 0.5704, 0.4423], ["N", "2i", 0.244, 0.1119, 0.5557], ["N", "2i", 0.2503, 0.2741, 0.9708], ["N", "2i", 0.3443, 0.0874, 0.0427], ["N", "2i", 0.367, 0.5136, 0.3448], ["N", "2i", 0.411, 0.5354, 0.745], ["N", "2i", 0.4783, 0.6377, 0.1715], ["F", "2i", 0.0939, 0.0305, 0.198]], "relaxed_in": "r²SCAN+rVV10", "starting_structure": "a measured one from the Crystallography Open Database"}, "ground_state": {"method": "r²SCAN+rVV10", "program": "dft", "energy_above_hull_meV_per_atom": 149, "magnetic_order": "none"}, "notes_on_the_results": {"notes": ["By Löwdin's projections, N2's p orbital along the axis of Vzz holds 1.68 electrons, and the two across it 1.29 each on average; N3's p orbital along the axis of Vzz holds 1.54 electrons, and the two across it 1.18 each on average; N7's p orbital along the axis of Vzz holds 1.67 electrons, and the two across it 1.28 each on average. These counts move charge from anions to cations, so they compare only between sites with like neighbours, and to about 0.03 electron. In our tests such counts followed large changes of a gradient, but not always those of about 10%.", "Where the asymmetry is near 1, Vzz's sign and axis say little.", "The remaining notes are on the crystal's structure and ground state.", "Its volume ends 8% smaller than in the measured structure from which it began. The calculation leaves out thermal and zero-point expansion."]}, "run_times": {"this_property": ["r²SCAN+rVV10 single point with electric field gradients (80 atoms, 60 k-points): 53 s on 16 vCPUs (Intel Xeon).", "r²SCAN+rVV10 single point (80 atoms, 60 k-points): 89 s on 16 vCPUs (Intel Xeon).", "Together these used 38 vCPU-minutes."]}}